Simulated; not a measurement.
{"series": "F on the dangling bonds in a stack of Al₂O₃ on In₀.₅Ga₀.₅As(110)", "what_changes": "the site", "about": "These values are gathered from the members' own records, and the series may have further members that aren't given here. A pair of members is compared in the methods that have both. The methods disagree on it if two put it in opposite orders, each by more than any stated margin, and it's otherwise too close to tell if one is within that margin. Signs are counted likewise. A percentage is null where the mean size is within the margin. Agreement between methods doesn't show that they're right.", "quantities": [{"quantity": "the binding energy against the free atoms or radicals, in eV, with the Fermi level at mid-gap in In₀.₅Ga₀.₅As", "methods_and_checks": ["Plane-wave PAW DFT, with waves that fade out about a cutoff of 510 eV and end at 561, the one k-point (¼, ¼, ¼) and 0.01 eV of Gaussian smearing. The meta-GGA r²SCAN and the screened hybrid HSE06 each relaxed all the atoms, at a fixed lattice. The learned potential PET-MAD proposed the forms. Each defect is in its lowest held charge, and a group such as OH is whole unless a note says otherwise. A layer's band edges are calculated apart, in the same functional on a k-mesh, and lined up by the potential at its inner atoms. They are the bulk material's, and lack a thin layer's confinement, though a monolayer's are those of the lone sheet. A crystal's have r²SCAN's shift from spin–orbit coupling, which nothing else has, and a glass's lie in the tails of its bands. Against 10 measured activation energies of H₂'s reaction with dangling bonds and of the H's loss, with zero-point terms, HSE06 was 0.35 eV off on average (16% of their size). That missed our marks, but beat predicting no change between like cases. The others' mean misses were: HISS 0.36 eV (17%), r²SCAN 0.39 eV (18%). At the Si and Ge of a channel, its barriers counted from H₂ in the gas were on average 0.33 eV too low (21%), and its energies to free an H atom 0.48 eV too high (18%). Some of the measured barriers count from H₂ dissolved in the oxide, which could move that first error by 0.1 eV (6%) either way. Those are all in Si, SiGe, SiC or SiO₂, and no other material's, passivant's or step's energy was checked. r²SCAN's anharmonic X–H stretches were on average 2.6% from 12 measured ones, some of them on free surfaces. That failed our check, as it did no better between like cases than predicting no change. Against 10 measured levels of dangling bonds at Si and SiC under SiO₂, HSE06 was 0.58 eV off on average (28% of the gap). That failed our check, as it did no better between like cases than predicting no change. On Si its +1/0 levels were on average 0.31 eV too low (28%), and its 0/−1 levels 0.13 eV too high (12%). On SiC those of a C adatom over a second-layer C, which may not be the measured centre, were 2.01 eV too high (62%). Against 46 measured levels of main-group defects in bulk crystals, placed in the middle of such stacks' channels, HSE06 gave a value for 43, and was 0.13 eV off on average (7% of the gap). That missed our marks, but beat predicting no change between like cases. Against 24 measured levels of transition metals placed likewise, HSE06 was 0.18 eV off on average (13% of the gap). That passed our check. Against 9 measured levels in insulators, which are less surely assigned, HSE06 gave a value for 7, and was 0.54 eV off on average (8% of the insulator's calculated gap), mostly too low. That missed our marks, but beat predicting no change between like cases. Against 36 measured valence offsets at insulators, HSE06 was 0.73 eV off on average (36% of their size), mostly too low. That missed our marks, but beat predicting no change between like cases. HSE06's isotropic hyperfine couplings were a median of 22% from 9 measured ones. That missed our marks, but beat predicting no change between like cases. For Al₂O₃ on In₀.₅Ga₀.₅As(110), the HSE06 barrier for holes from In₀.₅Ga₀.₅As into amorphous Al₂O₃, as a mean over its interfaces, is 1.04 eV (39%) over one laboratory's measurement. For Al₂O₃ on In₀.₅Ga₀.₅As(110), the HSE06 barrier for electrons from the valence edge of In₀.₅Ga₀.₅As into amorphous Al₂O₃, as a mean over its interfaces, is 1.63 eV (48%) under the median of 2 laboratories' measurements. On Al₂O₃ on In₀.₅Ga₀.₅As(110): Its faces' As was allowed to bond to the film's metal but not to O, which sets a large dipole. Six As and two Ga atoms there are threefold. In HSE06 the film's bands, and probably its defects' levels with them, lie 1.5 eV lower against the channel than on a cation-terminated (001) face, and the barrier for electrons is 1.2 eV in place of 2.8. Measured barriers are nearer the latter."], "members": [{"member": "a dangling bond on As, backed by two Ga and one In, at H112, 0.6 Å into the In₀.₅Ga₀.₅As from interface 1, the upper (110) face of In₀.₅Ga₀.₅As under Al₂O₃", "note": "At mid-gap HSE06 has the charge −1 when bare, and −2 with the passivant. The stack was built round an H atom at this site, so a larger passivant may have less room than one that was there as the insulator grew. In HSE06's charge 0 the passivant has left the defect's own atoms, and bonds to Al250. In HSE06's charge −1 the passivant has left the defect's own atoms, and bonds to Al250. In HSE06's charge −2 the passivant has left the defect's own atoms, and bonds to Al250. Bare: In HSE06's charge 0 and −1 every held start rebonded, so that the defect left the site at which it was made, or spread into the glass. With the passivant: In HSE06's charge 0, −1 and −2 every held start rebonded, so that the defect left the site at which it was made, or spread into the glass.", "HSE06": 4.73, "HISS": 4.91, "r²SCAN": 5.11}, {"member": "a dangling bond on As, backed by two Ga and one In, at H120, 1.0 Å into the In₀.₅Ga₀.₅As from interface 2, the lower (110) face of In₀.₅Ga₀.₅As under Al₂O₃", "note": "At mid-gap HSE06 has the charge −1 when bare, and 0 with the passivant. The stack was built round an H atom at this site, so a larger passivant may have less room than one that was there as the insulator grew. In HSE06 the passivant isn't only a cap, as it also bonds to other atoms: in charge 0, Ga10. Such a charge's energies aren't those of one bond. In HSE06's charge −1 the passivant has left the defect's own atoms, and bonds to Ga8. In HSE06's charge −2 the passivant has left the defect's own atoms, and bonds to Ga8. With the passivant: In HSE06's charge −1 and −2 every held start rebonded, so that the defect left the site at which it was made, or spread into the glass. A level to a charge that stayed includes that rearrangement, which needn't be undone when the carrier returns.", "HSE06": 3.05, "HISS": 3.13, "r²SCAN": 3.43}, {"member": "a dangling bond on Ga, backed by three As, at H110, 1.1 Å into the In₀.₅Ga₀.₅As from interface 1, the upper (110) face of In₀.₅Ga₀.₅As under Al₂O₃", "note": "At mid-gap HSE06 has the charge +1 when bare, and 0 with the passivant. The stack was built round an H atom at this site, so a larger passivant may have less room than one that was there as the insulator grew. In HSE06 the passivant isn't only a cap, as it also bonds to other atoms: in charge 0, Al204. Such a charge's energies aren't those of one bond.", "HSE06": 5.06, "HISS": 5.25, "r²SCAN": 5.42}, {"member": "a dangling bond on Ga, backed by three As, at H118, 0.8 Å into the In₀.₅Ga₀.₅As from interface 2, the lower (110) face of In₀.₅Ga₀.₅As under Al₂O₃", "note": "At mid-gap HSE06 has the charge +1 when bare, and 0 with the passivant. The stack was built round an H atom at this site, so a larger passivant may have less room than one that was there as the insulator grew. With the passivant: In r²SCAN charge 0 lies 0.81 eV lower, by its relaxation alone, once the defect has moved to a site nearby, which isn't counted here.", "HSE06": 4.29, "HISS": 4.37, "r²SCAN": 4.63}], "agreement": {"margin": 0.05, "all methods": {"on_each_member's_sign": {"agree": 4, "disagree": 0}, "on_each_pair's_order": {"agree": 6, "disagree": 0}}, "HISS against HSE06": {"on_each_member's_sign": {"agree": 4, "disagree": 0}, "on_each_pair's_order": {"agree": 6, "disagree": 0}, "mean_difference": 0.133, "mean_absolute_difference_as_percent_of_the_mean_size": 3.1, "mean_absolute_difference_in_changes_between_members_as_percent_of_their_mean_size": 6.6}, "r²SCAN against HSE06": {"on_each_member's_sign": {"agree": 4, "disagree": 0}, "on_each_pair's_order": {"agree": 6, "disagree": 0}, "mean_difference": 0.365, "mean_absolute_difference_as_percent_of_the_mean_size": 8.5, "mean_absolute_difference_in_changes_between_members_as_percent_of_their_mean_size": 2.2}}}, {"quantity": "the energy that passivation takes up, in eV, with atoms exchanged with their elements and the Fermi level at mid-gap in In₀.₅Ga₀.₅As", "methods_and_checks": ["Plane-wave PAW DFT, with waves that fade out about a cutoff of 510 eV and end at 561, the one k-point (¼, ¼, ¼) and 0.01 eV of Gaussian smearing. The meta-GGA r²SCAN and the screened hybrid HSE06 each relaxed all the atoms, at a fixed lattice. The learned potential PET-MAD proposed the forms. Each defect is in its lowest held charge, and a group such as OH is whole unless a note says otherwise. A layer's band edges are calculated apart, in the same functional on a k-mesh, and lined up by the potential at its inner atoms. They are the bulk material's, and lack a thin layer's confinement, though a monolayer's are those of the lone sheet. A crystal's have r²SCAN's shift from spin–orbit coupling, which nothing else has, and a glass's lie in the tails of its bands. Against 10 measured activation energies of H₂'s reaction with dangling bonds and of the H's loss, with zero-point terms, HSE06 was 0.35 eV off on average (16% of their size). That missed our marks, but beat predicting no change between like cases. The others' mean misses were: HISS 0.36 eV (17%), r²SCAN 0.39 eV (18%). At the Si and Ge of a channel, its barriers counted from H₂ in the gas were on average 0.33 eV too low (21%), and its energies to free an H atom 0.48 eV too high (18%). Some of the measured barriers count from H₂ dissolved in the oxide, which could move that first error by 0.1 eV (6%) either way. Those are all in Si, SiGe, SiC or SiO₂, and no other material's, passivant's or step's energy was checked. r²SCAN's anharmonic X–H stretches were on average 2.6% from 12 measured ones, some of them on free surfaces. That failed our check, as it did no better between like cases than predicting no change. Against 10 measured levels of dangling bonds at Si and SiC under SiO₂, HSE06 was 0.58 eV off on average (28% of the gap). That failed our check, as it did no better between like cases than predicting no change. On Si its +1/0 levels were on average 0.31 eV too low (28%), and its 0/−1 levels 0.13 eV too high (12%). On SiC those of a C adatom over a second-layer C, which may not be the measured centre, were 2.01 eV too high (62%). Against 46 measured levels of main-group defects in bulk crystals, placed in the middle of such stacks' channels, HSE06 gave a value for 43, and was 0.13 eV off on average (7% of the gap). That missed our marks, but beat predicting no change between like cases. Against 24 measured levels of transition metals placed likewise, HSE06 was 0.18 eV off on average (13% of the gap). That passed our check. Against 9 measured levels in insulators, which are less surely assigned, HSE06 gave a value for 7, and was 0.54 eV off on average (8% of the insulator's calculated gap), mostly too low. That missed our marks, but beat predicting no change between like cases. Against 36 measured valence offsets at insulators, HSE06 was 0.73 eV off on average (36% of their size), mostly too low. That missed our marks, but beat predicting no change between like cases. HSE06's isotropic hyperfine couplings were a median of 22% from 9 measured ones. That missed our marks, but beat predicting no change between like cases. For Al₂O₃ on In₀.₅Ga₀.₅As(110), the HSE06 barrier for holes from In₀.₅Ga₀.₅As into amorphous Al₂O₃, as a mean over its interfaces, is 1.04 eV (39%) over one laboratory's measurement. For Al₂O₃ on In₀.₅Ga₀.₅As(110), the HSE06 barrier for electrons from the valence edge of In₀.₅Ga₀.₅As into amorphous Al₂O₃, as a mean over its interfaces, is 1.63 eV (48%) under the median of 2 laboratories' measurements. On Al₂O₃ on In₀.₅Ga₀.₅As(110): Its faces' As was allowed to bond to the film's metal but not to O, which sets a large dipole. Six As and two Ga atoms there are threefold. In HSE06 the film's bands, and probably its defects' levels with them, lie 1.5 eV lower against the channel than on a cation-terminated (001) face, and the barrier for electrons is 1.2 eV in place of 2.8. Measured barriers are nearer the latter."], "members": [{"member": "a dangling bond on As, backed by two Ga and one In, at H112, 0.6 Å into the In₀.₅Ga₀.₅As from interface 1, the upper (110) face of In₀.₅Ga₀.₅As under Al₂O₃", "note": "At mid-gap HSE06 has the charge −1 when bare, and −2 with the passivant. The stack was built round an H atom at this site, so a larger passivant may have less room than one that was there as the insulator grew. In HSE06's charge 0 the passivant has left the defect's own atoms, and bonds to Al250. In HSE06's charge −1 the passivant has left the defect's own atoms, and bonds to Al250. In HSE06's charge −2 the passivant has left the defect's own atoms, and bonds to Al250. Bare: In HSE06's charge 0 and −1 every held start rebonded, so that the defect left the site at which it was made, or spread into the glass. With the passivant: In HSE06's charge 0, −1 and −2 every held start rebonded, so that the defect left the site at which it was made, or spread into the glass.", "HSE06": -3.96, "HISS": -4.26, "r²SCAN": -4.26}, {"member": "a dangling bond on As, backed by two Ga and one In, at H120, 1.0 Å into the In₀.₅Ga₀.₅As from interface 2, the lower (110) face of In₀.₅Ga₀.₅As under Al₂O₃", "note": "At mid-gap HSE06 has the charge −1 when bare, and 0 with the passivant. The stack was built round an H atom at this site, so a larger passivant may have less room than one that was there as the insulator grew. In HSE06 the passivant isn't only a cap, as it also bonds to other atoms: in charge 0, Ga10. Such a charge's energies aren't those of one bond. In HSE06's charge −1 the passivant has left the defect's own atoms, and bonds to Ga8. In HSE06's charge −2 the passivant has left the defect's own atoms, and bonds to Ga8. With the passivant: In HSE06's charge −1 and −2 every held start rebonded, so that the defect left the site at which it was made, or spread into the glass. A level to a charge that stayed includes that rearrangement, which needn't be undone when the carrier returns.", "HSE06": -2.27, "HISS": -2.48, "r²SCAN": -2.57}, {"member": "a dangling bond on Ga, backed by three As, at H110, 1.1 Å into the In₀.₅Ga₀.₅As from interface 1, the upper (110) face of In₀.₅Ga₀.₅As under Al₂O₃", "note": "At mid-gap HSE06 has the charge +1 when bare, and 0 with the passivant. The stack was built round an H atom at this site, so a larger passivant may have less room than one that was there as the insulator grew. In HSE06 the passivant isn't only a cap, as it also bonds to other atoms: in charge 0, Al204. Such a charge's energies aren't those of one bond.", "HSE06": -4.29, "HISS": -4.6, "r²SCAN": -4.56}, {"member": "a dangling bond on Ga, backed by three As, at H118, 0.8 Å into the In₀.₅Ga₀.₅As from interface 2, the lower (110) face of In₀.₅Ga₀.₅As under Al₂O₃", "note": "At mid-gap HSE06 has the charge +1 when bare, and 0 with the passivant. The stack was built round an H atom at this site, so a larger passivant may have less room than one that was there as the insulator grew. With the passivant: In r²SCAN charge 0 lies 0.81 eV lower, by its relaxation alone, once the defect has moved to a site nearby, which isn't counted here.", "HSE06": -3.52, "HISS": -3.72, "r²SCAN": -3.77}], "agreement": {"margin": 0.05, "all methods": {"on_each_member's_sign": {"agree": 4, "disagree": 0}, "on_each_pair's_order": {"agree": 6, "disagree": 0}}, "HISS against HSE06": {"on_each_member's_sign": {"agree": 4, "disagree": 0}, "on_each_pair's_order": {"agree": 6, "disagree": 0}, "mean_difference": -0.255, "mean_absolute_difference_as_percent_of_the_mean_size": 7.3, "mean_absolute_difference_in_changes_between_members_as_percent_of_their_mean_size": 6.5}, "r²SCAN against HSE06": {"on_each_member's_sign": {"agree": 4, "disagree": 0}, "on_each_pair's_order": {"agree": 6, "disagree": 0}, "mean_difference": -0.28, "mean_absolute_difference_as_percent_of_the_mean_size": 8.0, "mean_absolute_difference_in_changes_between_members_as_percent_of_their_mean_size": 2.8}}}, {"quantity": "the level 0/−1 with the passivant, in eV over the valence edge of In₀.₅Ga₀.₅As", "methods_and_checks": ["Plane-wave PAW DFT, with waves that fade out about a cutoff of 510 eV and end at 561, the one k-point (¼, ¼, ¼) and 0.01 eV of Gaussian smearing. The meta-GGA r²SCAN and the screened hybrid HSE06 each relaxed all the atoms, at a fixed lattice. The learned potential PET-MAD proposed the forms. Each defect is in its lowest held charge, and a group such as OH is whole unless a note says otherwise. A layer's band edges are calculated apart, in the same functional on a k-mesh, and lined up by the potential at its inner atoms. They are the bulk material's, and lack a thin layer's confinement, though a monolayer's are those of the lone sheet. A crystal's have r²SCAN's shift from spin–orbit coupling, which nothing else has, and a glass's lie in the tails of its bands. Against 10 measured activation energies of H₂'s reaction with dangling bonds and of the H's loss, with zero-point terms, HSE06 was 0.35 eV off on average (16% of their size). That missed our marks, but beat predicting no change between like cases. The others' mean misses were: HISS 0.36 eV (17%), r²SCAN 0.39 eV (18%). At the Si and Ge of a channel, its barriers counted from H₂ in the gas were on average 0.33 eV too low (21%), and its energies to free an H atom 0.48 eV too high (18%). Some of the measured barriers count from H₂ dissolved in the oxide, which could move that first error by 0.1 eV (6%) either way. Those are all in Si, SiGe, SiC or SiO₂, and no other material's, passivant's or step's energy was checked. r²SCAN's anharmonic X–H stretches were on average 2.6% from 12 measured ones, some of them on free surfaces. That failed our check, as it did no better between like cases than predicting no change. Against 10 measured levels of dangling bonds at Si and SiC under SiO₂, HSE06 was 0.58 eV off on average (28% of the gap). That failed our check, as it did no better between like cases than predicting no change. On Si its +1/0 levels were on average 0.31 eV too low (28%), and its 0/−1 levels 0.13 eV too high (12%). On SiC those of a C adatom over a second-layer C, which may not be the measured centre, were 2.01 eV too high (62%). Against 46 measured levels of main-group defects in bulk crystals, placed in the middle of such stacks' channels, HSE06 gave a value for 43, and was 0.13 eV off on average (7% of the gap). That missed our marks, but beat predicting no change between like cases. Against 24 measured levels of transition metals placed likewise, HSE06 was 0.18 eV off on average (13% of the gap). That passed our check. Against 9 measured levels in insulators, which are less surely assigned, HSE06 gave a value for 7, and was 0.54 eV off on average (8% of the insulator's calculated gap), mostly too low. That missed our marks, but beat predicting no change between like cases. Against 36 measured valence offsets at insulators, HSE06 was 0.73 eV off on average (36% of their size), mostly too low. That missed our marks, but beat predicting no change between like cases. HSE06's isotropic hyperfine couplings were a median of 22% from 9 measured ones. That missed our marks, but beat predicting no change between like cases. For Al₂O₃ on In₀.₅Ga₀.₅As(110), the HSE06 barrier for holes from In₀.₅Ga₀.₅As into amorphous Al₂O₃, as a mean over its interfaces, is 1.04 eV (39%) over one laboratory's measurement. For Al₂O₃ on In₀.₅Ga₀.₅As(110), the HSE06 barrier for electrons from the valence edge of In₀.₅Ga₀.₅As into amorphous Al₂O₃, as a mean over its interfaces, is 1.63 eV (48%) under the median of 2 laboratories' measurements. On Al₂O₃ on In₀.₅Ga₀.₅As(110): Its faces' As was allowed to bond to the film's metal but not to O, which sets a large dipole. Six As and two Ga atoms there are threefold. In HSE06 the film's bands, and probably its defects' levels with them, lie 1.5 eV lower against the channel than on a cation-terminated (001) face, and the barrier for electrons is 1.2 eV in place of 2.8. Measured barriers are nearer the latter."], "members": [{"member": "a dangling bond on As, backed by two Ga and one In, at H112, 0.6 Å into the In₀.₅Ga₀.₅As from interface 1, the upper (110) face of In₀.₅Ga₀.₅As under Al₂O₃", "note": "In HSE06 these two charges are never the lowest together. The stack was built round an H atom at this site, so a larger passivant may have less room than one that was there as the insulator grew. In HSE06's charge 0 the passivant has left the defect's own atoms, and bonds to Al250. In HSE06's charge −1 the passivant has left the defect's own atoms, and bonds to Al250. In HSE06's charge −2 the passivant has left the defect's own atoms, and bonds to Al250. Bare: In HSE06's charge 0 and −1 every held start rebonded, so that the defect left the site at which it was made, or spread into the glass. With the passivant: In HSE06's charge 0, −1 and −2 every held start rebonded, so that the defect left the site at which it was made, or spread into the glass.", "HSE06": 0.16, "HISS": 0.09, "TASK": -0.1, "r²SCAN": -0.1}, {"member": "a dangling bond on As, backed by two Ga and one In, at H120, 1.0 Å into the In₀.₅Ga₀.₅As from interface 2, the lower (110) face of In₀.₅Ga₀.₅As under Al₂O₃", "note": "In HSE06 these two charges are never the lowest together. The stack was built round an H atom at this site, so a larger passivant may have less room than one that was there as the insulator grew. In HSE06 the passivant isn't only a cap, as it also bonds to other atoms: in charge 0, Ga10. Such a charge's energies aren't those of one bond. In HSE06's charge −1 the passivant has left the defect's own atoms, and bonds to Ga8. In HSE06's charge −2 the passivant has left the defect's own atoms, and bonds to Ga8. With the passivant: In HSE06's charge −1 and −2 every held start rebonded, so that the defect left the site at which it was made, or spread into the glass. A level to a charge that stayed includes that rearrangement, which needn't be undone when the carrier returns.", "HSE06": 0.36, "HISS": 0.52, "TASK": 0.15, "r²SCAN": -0.04}], "agreement": {"margin": 0.05, "HISS against HSE06": {"on_each_member's_sign": {"agree": 2, "disagree": 0}, "on_each_pair's_order": {"agree": 1, "disagree": 0}, "mean_difference": 0.045, "mean_absolute_difference_as_percent_of_the_mean_size": 44.2, "mean_absolute_difference_in_changes_between_members_as_percent_of_their_mean_size": 115.0}, "TASK against HSE06": {"on_each_member's_sign": {"agree": 1, "disagree": 1}, "on_each_pair's_order": {"agree": 1, "disagree": 0}, "mean_difference": -0.235, "mean_absolute_difference_as_percent_of_the_mean_size": 90.4, "mean_absolute_difference_in_changes_between_members_as_percent_of_their_mean_size": 25.0}, "r²SCAN against HSE06": {"on_each_member's_sign": {"agree": 0, "disagree": 1, "too_close_to_tell": 1}, "on_each_pair's_order": {"agree": 1, "disagree": 0}, "mean_difference": -0.33, "mean_absolute_difference_as_percent_of_the_mean_size": 126.9, "mean_absolute_difference_in_changes_between_members_as_percent_of_their_mean_size": 70.0}}}, {"quantity": "the level 0/−2 with the passivant, in eV over the valence edge of In₀.₅Ga₀.₅As", "methods_and_checks": ["Plane-wave PAW DFT, with waves that fade out about a cutoff of 510 eV and end at 561, the one k-point (¼, ¼, ¼) and 0.01 eV of Gaussian smearing. The meta-GGA r²SCAN and the screened hybrid HSE06 each relaxed all the atoms, at a fixed lattice. The learned potential PET-MAD proposed the forms. Each defect is in its lowest held charge, and a group such as OH is whole unless a note says otherwise. A layer's band edges are calculated apart, in the same functional on a k-mesh, and lined up by the potential at its inner atoms. They are the bulk material's, and lack a thin layer's confinement, though a monolayer's are those of the lone sheet. A crystal's have r²SCAN's shift from spin–orbit coupling, which nothing else has, and a glass's lie in the tails of its bands. Against 10 measured activation energies of H₂'s reaction with dangling bonds and of the H's loss, with zero-point terms, HSE06 was 0.35 eV off on average (16% of their size). That missed our marks, but beat predicting no change between like cases. The others' mean misses were: HISS 0.36 eV (17%), r²SCAN 0.39 eV (18%). At the Si and Ge of a channel, its barriers counted from H₂ in the gas were on average 0.33 eV too low (21%), and its energies to free an H atom 0.48 eV too high (18%). Some of the measured barriers count from H₂ dissolved in the oxide, which could move that first error by 0.1 eV (6%) either way. Those are all in Si, SiGe, SiC or SiO₂, and no other material's, passivant's or step's energy was checked. r²SCAN's anharmonic X–H stretches were on average 2.6% from 12 measured ones, some of them on free surfaces. That failed our check, as it did no better between like cases than predicting no change. Against 10 measured levels of dangling bonds at Si and SiC under SiO₂, HSE06 was 0.58 eV off on average (28% of the gap). That failed our check, as it did no better between like cases than predicting no change. On Si its +1/0 levels were on average 0.31 eV too low (28%), and its 0/−1 levels 0.13 eV too high (12%). On SiC those of a C adatom over a second-layer C, which may not be the measured centre, were 2.01 eV too high (62%). Against 46 measured levels of main-group defects in bulk crystals, placed in the middle of such stacks' channels, HSE06 gave a value for 43, and was 0.13 eV off on average (7% of the gap). That missed our marks, but beat predicting no change between like cases. Against 24 measured levels of transition metals placed likewise, HSE06 was 0.18 eV off on average (13% of the gap). That passed our check. Against 9 measured levels in insulators, which are less surely assigned, HSE06 gave a value for 7, and was 0.54 eV off on average (8% of the insulator's calculated gap), mostly too low. That missed our marks, but beat predicting no change between like cases. Against 36 measured valence offsets at insulators, HSE06 was 0.73 eV off on average (36% of their size), mostly too low. That missed our marks, but beat predicting no change between like cases. HSE06's isotropic hyperfine couplings were a median of 22% from 9 measured ones. That missed our marks, but beat predicting no change between like cases. For Al₂O₃ on In₀.₅Ga₀.₅As(110), the HSE06 barrier for holes from In₀.₅Ga₀.₅As into amorphous Al₂O₃, as a mean over its interfaces, is 1.04 eV (39%) over one laboratory's measurement. For Al₂O₃ on In₀.₅Ga₀.₅As(110), the HSE06 barrier for electrons from the valence edge of In₀.₅Ga₀.₅As into amorphous Al₂O₃, as a mean over its interfaces, is 1.63 eV (48%) under the median of 2 laboratories' measurements. On Al₂O₃ on In₀.₅Ga₀.₅As(110): Its faces' As was allowed to bond to the film's metal but not to O, which sets a large dipole. Six As and two Ga atoms there are threefold. In HSE06 the film's bands, and probably its defects' levels with them, lie 1.5 eV lower against the channel than on a cation-terminated (001) face, and the barrier for electrons is 1.2 eV in place of 2.8. Measured barriers are nearer the latter."], "members": [{"member": "a dangling bond on As, backed by two Ga and one In, at H112, 0.6 Å into the In₀.₅Ga₀.₅As from interface 1, the upper (110) face of In₀.₅Ga₀.₅As under Al₂O₃", "note": "The stack was built round an H atom at this site, so a larger passivant may have less room than one that was there as the insulator grew. In HSE06's charge 0 the passivant has left the defect's own atoms, and bonds to Al250. In HSE06's charge −1 the passivant has left the defect's own atoms, and bonds to Al250. In HSE06's charge −2 the passivant has left the defect's own atoms, and bonds to Al250. Bare: In HSE06's charge 0 and −1 every held start rebonded, so that the defect left the site at which it was made, or spread into the glass. With the passivant: In HSE06's charge 0, −1 and −2 every held start rebonded, so that the defect left the site at which it was made, or spread into the glass.", "HSE06": 0.05, "HISS": 0.1, "TASK": -0.29, "r²SCAN": -0.2}, {"member": "a dangling bond on As, backed by two Ga and one In, at H120, 1.0 Å into the In₀.₅Ga₀.₅As from interface 2, the lower (110) face of In₀.₅Ga₀.₅As under Al₂O₃", "note": "The stack was built round an H atom at this site, so a larger passivant may have less room than one that was there as the insulator grew. In HSE06 the passivant isn't only a cap, as it also bonds to other atoms: in charge 0, Ga10. Such a charge's energies aren't those of one bond. In HSE06's charge −1 the passivant has left the defect's own atoms, and bonds to Ga8. In HSE06's charge −2 the passivant has left the defect's own atoms, and bonds to Ga8. With the passivant: In HSE06's charge −1 and −2 every held start rebonded, so that the defect left the site at which it was made, or spread into the glass. A level to a charge that stayed includes that rearrangement, which needn't be undone when the carrier returns.", "HSE06": 0.27, "HISS": 0.44, "TASK": 0.14, "r²SCAN": -0.01}], "agreement": {"margin": 0.05, "HISS against HSE06": {"on_each_member's_sign": {"agree": 1, "disagree": 0, "too_close_to_tell": 1}, "on_each_pair's_order": {"agree": 1, "disagree": 0}, "mean_difference": 0.11, "mean_absolute_difference_as_percent_of_the_mean_size": 68.7, "mean_absolute_difference_in_changes_between_members_as_percent_of_their_mean_size": 54.5}, "TASK against HSE06": {"on_each_member's_sign": {"agree": 1, "disagree": 0, "too_close_to_tell": 1}, "on_each_pair's_order": {"agree": 1, "disagree": 0}, "mean_difference": -0.235, "mean_absolute_difference_as_percent_of_the_mean_size": 146.9, "mean_absolute_difference_in_changes_between_members_as_percent_of_their_mean_size": 95.5}, "r²SCAN against HSE06": {"on_each_member's_sign": {"agree": 0, "disagree": 0, "too_close_to_tell": 2}, "on_each_pair's_order": {"agree": 1, "disagree": 0}, "mean_difference": -0.265, "mean_absolute_difference_as_percent_of_the_mean_size": 165.6, "mean_absolute_difference_in_changes_between_members_as_percent_of_their_mean_size": 13.6}}}, {"quantity": "the level −1/−2 with the passivant, in eV over the valence edge of In₀.₅Ga₀.₅As", "methods_and_checks": ["Plane-wave PAW DFT, with waves that fade out about a cutoff of 510 eV and end at 561, the one k-point (¼, ¼, ¼) and 0.01 eV of Gaussian smearing. The meta-GGA r²SCAN and the screened hybrid HSE06 each relaxed all the atoms, at a fixed lattice. The learned potential PET-MAD proposed the forms. Each defect is in its lowest held charge, and a group such as OH is whole unless a note says otherwise. A layer's band edges are calculated apart, in the same functional on a k-mesh, and lined up by the potential at its inner atoms. They are the bulk material's, and lack a thin layer's confinement, though a monolayer's are those of the lone sheet. A crystal's have r²SCAN's shift from spin–orbit coupling, which nothing else has, and a glass's lie in the tails of its bands. Against 10 measured activation energies of H₂'s reaction with dangling bonds and of the H's loss, with zero-point terms, HSE06 was 0.35 eV off on average (16% of their size). That missed our marks, but beat predicting no change between like cases. The others' mean misses were: HISS 0.36 eV (17%), r²SCAN 0.39 eV (18%). At the Si and Ge of a channel, its barriers counted from H₂ in the gas were on average 0.33 eV too low (21%), and its energies to free an H atom 0.48 eV too high (18%). Some of the measured barriers count from H₂ dissolved in the oxide, which could move that first error by 0.1 eV (6%) either way. Those are all in Si, SiGe, SiC or SiO₂, and no other material's, passivant's or step's energy was checked. r²SCAN's anharmonic X–H stretches were on average 2.6% from 12 measured ones, some of them on free surfaces. That failed our check, as it did no better between like cases than predicting no change. Against 10 measured levels of dangling bonds at Si and SiC under SiO₂, HSE06 was 0.58 eV off on average (28% of the gap). That failed our check, as it did no better between like cases than predicting no change. On Si its +1/0 levels were on average 0.31 eV too low (28%), and its 0/−1 levels 0.13 eV too high (12%). On SiC those of a C adatom over a second-layer C, which may not be the measured centre, were 2.01 eV too high (62%). Against 46 measured levels of main-group defects in bulk crystals, placed in the middle of such stacks' channels, HSE06 gave a value for 43, and was 0.13 eV off on average (7% of the gap). That missed our marks, but beat predicting no change between like cases. Against 24 measured levels of transition metals placed likewise, HSE06 was 0.18 eV off on average (13% of the gap). That passed our check. Against 9 measured levels in insulators, which are less surely assigned, HSE06 gave a value for 7, and was 0.54 eV off on average (8% of the insulator's calculated gap), mostly too low. That missed our marks, but beat predicting no change between like cases. Against 36 measured valence offsets at insulators, HSE06 was 0.73 eV off on average (36% of their size), mostly too low. That missed our marks, but beat predicting no change between like cases. HSE06's isotropic hyperfine couplings were a median of 22% from 9 measured ones. That missed our marks, but beat predicting no change between like cases. For Al₂O₃ on In₀.₅Ga₀.₅As(110), the HSE06 barrier for holes from In₀.₅Ga₀.₅As into amorphous Al₂O₃, as a mean over its interfaces, is 1.04 eV (39%) over one laboratory's measurement. For Al₂O₃ on In₀.₅Ga₀.₅As(110), the HSE06 barrier for electrons from the valence edge of In₀.₅Ga₀.₅As into amorphous Al₂O₃, as a mean over its interfaces, is 1.63 eV (48%) under the median of 2 laboratories' measurements. On Al₂O₃ on In₀.₅Ga₀.₅As(110): Its faces' As was allowed to bond to the film's metal but not to O, which sets a large dipole. Six As and two Ga atoms there are threefold. In HSE06 the film's bands, and probably its defects' levels with them, lie 1.5 eV lower against the channel than on a cation-terminated (001) face, and the barrier for electrons is 1.2 eV in place of 2.8. Measured barriers are nearer the latter."], "members": [{"member": "a dangling bond on As, backed by two Ga and one In, at H112, 0.6 Å into the In₀.₅Ga₀.₅As from interface 1, the upper (110) face of In₀.₅Ga₀.₅As under Al₂O₃", "note": "In HSE06 these two charges are never the lowest together. The stack was built round an H atom at this site, so a larger passivant may have less room than one that was there as the insulator grew. In HSE06's charge 0 the passivant has left the defect's own atoms, and bonds to Al250. In HSE06's charge −1 the passivant has left the defect's own atoms, and bonds to Al250. In HSE06's charge −2 the passivant has left the defect's own atoms, and bonds to Al250. Bare: In HSE06's charge 0 and −1 every held start rebonded, so that the defect left the site at which it was made, or spread into the glass. With the passivant: In HSE06's charge 0, −1 and −2 every held start rebonded, so that the defect left the site at which it was made, or spread into the glass.", "HSE06": -0.06, "HISS": 0.11, "TASK": -0.48, "r²SCAN": -0.31}, {"member": "a dangling bond on As, backed by two Ga and one In, at H120, 1.0 Å into the In₀.₅Ga₀.₅As from interface 2, the lower (110) face of In₀.₅Ga₀.₅As under Al₂O₃", "note": "In HSE06 these two charges are never the lowest together. The stack was built round an H atom at this site, so a larger passivant may have less room than one that was there as the insulator grew. In HSE06 the passivant isn't only a cap, as it also bonds to other atoms: in charge 0, Ga10. Such a charge's energies aren't those of one bond. In HSE06's charge −1 the passivant has left the defect's own atoms, and bonds to Ga8. In HSE06's charge −2 the passivant has left the defect's own atoms, and bonds to Ga8. With the passivant: In HSE06's charge −1 and −2 every held start rebonded, so that the defect left the site at which it was made, or spread into the glass. A level to a charge that stayed includes that rearrangement, which needn't be undone when the carrier returns.", "HSE06": 0.19, "HISS": 0.36, "TASK": 0.14, "r²SCAN": 0.02}], "agreement": {"margin": 0.05, "HISS against HSE06": {"on_each_member's_sign": {"agree": 1, "disagree": 1}, "on_each_pair's_order": {"agree": 1, "disagree": 0}, "mean_difference": 0.17, "mean_absolute_difference_as_percent_of_the_mean_size": 136.0, "mean_absolute_difference_in_changes_between_members_as_percent_of_their_mean_size": 0.0}, "TASK against HSE06": {"on_each_member's_sign": {"agree": 2, "disagree": 0}, "on_each_pair's_order": {"agree": 1, "disagree": 0}, "mean_difference": -0.235, "mean_absolute_difference_as_percent_of_the_mean_size": 188.0, "mean_absolute_difference_in_changes_between_members_as_percent_of_their_mean_size": 148.0}, "r²SCAN against HSE06": {"on_each_member's_sign": {"agree": 1, "disagree": 0, "too_close_to_tell": 1}, "on_each_pair's_order": {"agree": 1, "disagree": 0}, "mean_difference": -0.21, "mean_absolute_difference_as_percent_of_the_mean_size": 168.0, "mean_absolute_difference_in_changes_between_members_as_percent_of_their_mean_size": 32.0}}}]}